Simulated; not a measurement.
{"formula": "Sr2Ca(BO3)2", "space_group": "C2/m", "property": "band gap", "method": {"name": "HSE06, without phonons or spin–orbit coupling, but for the values that name the coupling", "program": "dft"}, "notes": ["Coordinates of k are in the reciprocal axes of the conventional cell."], "values": {"band_gap_eV": 5.69, "gap_type": "direct", "valence_top_at": "Γ", "conduction_bottom_at": "Γ", "least_direct_gap_eV": 5.69, "band_gap_with_spin_orbit_eV": 5.69}, "structure": {"cell": {"a": 9.281, "b": 5.287, "c": 6.437, "beta": 119.08}, "sites": [["Sr", "4i", 0.2048, 0, 0.6831], ["Ca", "2a", 0, 0, 0], ["B", "4i", 0.4513, 0, 0.2524], ["O", "4i", 0.2827, 0, 0.1508], ["O", "8j", 0.0387, 0.2752, 0.2984]], "relaxed_in": "r²SCAN", "starting_structure": "a calculated one, made by putting other elements into a structure from the Materials Project or the Crystallography Open Database and relaxing it with the learned potential PET-OMat"}, "ground_state": {"method": "r²SCAN", "program": "dft", "energy_above_hull_meV_per_atom": 4, "band_gap_eV": 4.59, "magnetic_order": "none"}, "notes_on_the_results": {"notes": ["The valence bands are as high at a point near k = (0.06, 0, −0.21), to within 0.01 eV.", "Spin–orbit coupling doesn't change the gap in r²SCAN on this structure, and so is taken not to change HSE06's."], "on_the_method": {"known_error": "In our tests on crystals other than halides to which it gave 4 to 6 eV, HSE06 missed 14 measured band gaps by 0.4 eV on average, nearly always too narrow, and 28 edges of absorption by as much, either way."}}, "run_times": {"this_property": ["HSE06 single point with band energies (11 atoms, 36 k-points, bands at 3 k-points): 12 s on 16 vCPUs (AMD EPYC).", "r²SCAN+SOC single point with band energies (11 atoms, 72 k-points, with a search for the band edges over many further k-points): 12 s on 16 vCPUs (AMD EPYC).", "Together these used 6.4 vCPU-minutes.", "Of these, the runs added for a study of the band edges with spin–orbit coupling (methods run: r²SCAN+SOC) used 3.2 vCPU-minutes.", "A calculation may also rest on runs that weren't added for it."]}}